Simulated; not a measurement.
{"formula": "V2Rh6Ir", "space_group": "C2/m", "property": "Bader charges", "method": {"name": "r²SCAN, with Bader's analysis of the density", "program": "our DFT code", "known_error": "In our tests on over 100 crystals, our DFT code's and VASP's mean charges of an element differed by 0.01 e in the median, and by about 0.3 e at most, in perchlorates, where our DFT code's match a calculation with all the electrons."}, "notes": ["Sites are numbered by element in the order of the structure's list, and are given only where an element's atoms differ by 0.05 e or more.", "A Bader charge is not an oxidation state: in a salt it's usually smaller, and in an alloy it also counts how the atoms share the space.", "Our own script averages the atoms' charges, and gives any maximum of the density on a bond between two like atoms of a non-metal or metalloid to those atoms.", "Electrons between the atoms, as in an electride, count as an atom's unless the density has a maximum there.", "The values leave out spin–orbit coupling."], "values": {"mean_charges_e": {"V": 1.27, "Rh": -0.32, "Ir": -0.6}, "charges_of_unlike_sites_e": {"Rh1": -0.43, "Rh2": -0.32, "Rh3": -0.22}, "mean_basin_volumes_Å3": {"V": 9.1, "Rh": 14.7, "Ir": 16.1}}, "structure": {"cell": {"a": 11.39, "b": 3.744, "c": 6.052, "beta": 108.15}, "sites": [["V", "4i", 0.4424, 0, 0.6768], ["Rh", "4i", 0.1067, 0, 0.6619], ["Rh", "4i", 0.216, 0, 0.3348], ["Rh", "4i", 0.3356, 0, 0.9962], ["Ir", "2a", 0, 0, 0]], "relaxed_in": "r²SCAN", "starting_structure": "a calculated one from the Alexandria database"}, "ground_state": {"method": "r²SCAN", "program": "our DFT code", "energy_above_hull_meV_per_atom": 78, "magnetic_order": "none"}, "run_times": {"this_property": ["Our DFT code, r²SCAN single point with Bader charges (9 atoms, 784 k-points): 31 s on 16 vCPUs (Intel Xeon)."]}}